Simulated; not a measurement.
{"formula": "BaB2S4", "space_group": "R-3c", "property": "relaxed structure and formation energy", "method": {"name": "r²SCAN+rVV10", "program": "dft"}, "notes": ["A learned potential took the relaxation's first steps, and DFT finished it. No distortion of lower symmetry was looked for, except any that an order of spins or orbitals brings, so the crystal may be unstable against one.", "The hull is built from a list of measured and predicted phases of these elements, in the same method. Most of those were relaxed by a learned potential and then loosely by DFT, which in a few left the potential's cell as it was.", "A label such as Ba1 counts that element's sites, in the structure's order.", "The formation energy is relative to bcc Ba, α-rhombohedral B and orthorhombic S₈.", "The gap in r²SCAN+rVV10 is typically 20 to 30% too narrow, by our tests."], "caution": "Some of these results are doubtful; see the notes after them.", "structure": {"cell": {"a": 8.822, "c": 44.863}, "sites": [["Ba", "6a", 0, 0, 0.25], ["Ba", "12c", 0, 0, 0.1506], ["B", "36f", 0.0314, 0.2129, 0.4597], ["S", "36f", 0.0332, 0.2269, 0.5422], ["S", "36f", 0.0374, 0.2796, 0.7971]], "relaxed_in": "r²SCAN+rVV10", "before_relaxation": {"source": "a calculated one from the Open Quantum Materials Database", "space_group": "R-3c", "cell": {"a": 8.858, "c": 47.119}, "sites": [["Ba", "6a", 0, 0, 0.25], ["Ba", "12c", 0, 0, 0.1531], ["B", "36f", 0.0313, 0.2122, 0.4599], ["S", "36f", 0.0332, 0.2265, 0.5419], ["S", "36f", 0.0372, 0.28, 0.7966]]}}, "values": {"formation_energy_eV_per_atom": -1.132, "energy_above_hull_meV_per_atom": 32, "cohesive_energy_eV_per_atom": 5.01, "band_gap_eV": 3.2, "gap_is_direct": false, "least_direct_gap_eV": 3.31, "density_g_per_cm3": 2.84, "volume_Å3_per_atom": 24.0, "magnetic_order": "none", "dimensions_of_bonding": 3, "is_polar": false, "nearest_neighbours_Å": {"B–S": 1.79, "Ba–S": 3.14}, "neighbours": {"Ba1": "6 S at 3.14 Å [BaS₆ trigonal prism]", "Ba2": "9 S (3 at 3.22, 3 at 3.30 and 3 at 3.63 Å)", "B": "3 S (1 at 1.79 and 2 at 1.82 Å)", "S1": "2 B at 1.82 Å (113° apart) and 1 Ba at 3.63 Å", "S2": "1 B at 1.79 Å and 3 Ba (1 at 3.14, 1 at 3.22 and 1 at 3.30 Å)"}, "shortest_distances_of_other_pairs_Å": {"Ba–B": 4.01}, "lowest_mixture_of_other_formulas": [{"formula": "BaB4S7", "space_group": "Pmn2_1", "share_of_atoms": 0.714, "formation_energy_eV_per_atom": -0.896, "structure_is_from": "Alexandria"}, {"formula": "Ba7B4S13", "space_group": "C2/c", "share_of_atoms": 0.286, "formation_energy_eV_per_atom": -1.761, "structure_is_from": "the Materials Project"}], "energy_above_that_mixture_meV_per_atom": 11}, "measured": ["Measured on BaB2S4 (Cc): volume 20.99 Å³/atom (diffraction)."], "notes_on_the_results": {"notes": ["Its formula gives only the ratio of its atoms. Judged by their distances, some form B3S6 groups.", "In a separate calculation of its elastic constants at 0 K, a strain lowered the structure's energy, so it came out mechanically unstable. These values are for it undistorted.", "Through its 6 S, Ba1 shares faces with 2 Ba, and corners with 6 Ba (Ba–S–Ba 137°) and 6 B. Through its 9 S, Ba2 shares a face with 1 Ba, edges with 3 Ba and 3 B, and corners with 3 Ba and 6 B. Through its 3 S, B shares an edge with 1 Ba, and corners with 3 Ba and 2 B (B–S–B 113°).", "The crystal lies 32 meV per atom above another structure of this formula, a measured one (COD 1510637) in space group Cc. That structure has a formation energy of −1.165 eV per atom and 21.1 Å³ per atom, and is listed with 14 atoms in its primitive cell. On its own mesh of k-points, that structure's gap is 3.0 eV in r²SCAN+rVV10.", "No moments survive from a start with parallel spins.", "The band gap is indirect, from a point near k = (0.34, 0.34, 0) to Γ. The least direct gap lies at a point near k = (0.25, 0.38, 1). Here k is in the reciprocal axes of the conventional cell."], "on_the_method": {"known_error": "On compounds with a large volume per atom in our tests, it missed measured formation enthalpies by 0.06 eV per atom and volumes by 1.7% on average. Its competing phases and elements may have used any of our builds. Put on one zero, their energies agreed within 0.13 meV per atom in nine of ten, but about one magnetic run in fifty ended in another state."}}, "run_times": {"relaxation_and_ground_state": ["The learned potential PET-MAD, first guess at the structure, which DFT may not use (42 atoms): 22 s on 4 vCPUs (Intel Xeon).", "r²SCAN+rVV10 single point, 2 runs (42 atoms): 12 s (49 k-points) and 13 s (16 k-points, spin-polarised) on 16 vCPUs (AMD EPYC).", "r²SCAN+rVV10 relaxation (42 atoms, 16 k-points, 7 steps): 15 s on 16 vCPUs (AMD EPYC).", "r²SCAN+rVV10 single point with band energies, 2 runs (42 atoms, 16 k-points): 18 s (bands at 21 k-points) and 20 s (bands at 15 k-points) on 16 vCPUs (AMD EPYC).", "Together these used 22 vCPU-minutes."]}}